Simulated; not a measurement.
{"material": "amorphous SiO₂/largely crystalline HfO₂ with an oxide layer of 50% Hg and 50% Lu", "family": "dipole layers between amorphous silica and largely crystalline hafnia", "design": {"dopant": "Lu", "codopant": "Hg", "share": 50}, "added_cations_1e14_per_cm2": {"Hg": 3.63, "Lu": 3.63}, "method": "Learned potentials made this structure. NEP89 quenched the two films, and PET-MAD relaxed them, and then, with every mass set to 25 u, melted the middle of the stack at 5000 K, held it at 3200 K for 4.5 ps, cooled it to 1400 K in 9 ps and then to 100 K, and relaxed it. r²SCAN at 500 eV (PAW, Γ point, dipole correction) then relaxed it for up to 12 steps, towards 0.12 eV/Å. Atoms tagged 0 stayed where the potentials put them, and those tagged 2 moved as one body. The undoped stacks' and crystalline oxides' values were calculated beforehand in the DFT code, with the same PAW files. A threshold shift is the vacuum step of a blank, which is the same stack with a layer of HfO₂, less this stack's.", "check_against_measurements": "This method missed its check: for six elements, differences between mean shifts were 0.32 V off, where 0.25 was allowed and predicting no change gives 0.44. That supports a large change's direction, and not its size. The other quantities are unchecked. No measured shift was compared for Hg. No measured shift was compared for Lu.", "limits": "There is no silicon channel, gate metal or fixed charge, and the layer was put at the interface by hand. The potentials have no explicit long-range electrostatics. PET-MAD's energies favour large dipoles more than r²SCAN's do, so it probably exaggerates differences between layers. The slab's free faces can set its gap. The melt's height is fixed by an assumed volume for each oxide, which the added thickness mostly repeats.", "note": "This is one small glass. Its step scatters from glass to glass by 0.6 to 1.2 V, depending on the layer, so only the mean of many is a prediction. A state's shares are as the DFT code divides it among the atoms, and another division would give other shares.", "zero_of_the_shifts": "The blank only adds HfO₂ to HfO₂, which should shift nothing, yet its vacuum step lies 0.26 ± 0.05 V from that of the stack with no layer, for an unknown cause. So the zero of these shifts is unsure by about that much, and those from the blank were mostly more negative than the measured ones.", "r2SCAN": {"vacuum_step_hafnia_less_silica_eV": -1.562, "slab_gap_eV": 1.006, "highest_filled_state_shares": {"O": 0.92, "Si": 0.01, "Hf": 0.03, "Hg": 0.02, "Lu": 0.03}, "lowest_empty_state_shares": {"O": 0.48, "Si": 0.01, "Hf": 0.02, "Hg": 0.48, "Lu": 0.01}, "threshold_shift_V": -0.382, "largest_force_left_eV_per_angstrom": 0.597, "dopants": {"Hg": {"effective_coordination_number": 2.92, "oxygen_bond_angstrom": 2.208, "share_of_its_oxygens_on_Si": 0.5, "share_of_its_oxygens_on_Hf": 0.4}, "Lu": {"effective_coordination_number": 5.17, "oxygen_bond_angstrom": 2.217, "share_of_its_oxygens_on_Si": 0.29, "share_of_its_oxygens_on_Hf": 0.71}}, "Si_O_Si_bridges": 43, "oxygens_on_one_Si": 10, "O_O_bonds": 0}, "structure_from_the_learned_potentials": {"cell_angstrom": [10.5, 10.5, 29.0], "elements": "O O O O O Si Si O Si Si Si Si O O O O O O Si O O O Si O Si Si O Si Si O O O O O O Si O O O O Si O O O O Si Si Si O O O Si Si Si O O O O O O O Si O O O Si O O Si Si O O Hf Hf O Hf Hf O Hf O O O O O Hf O O O O Hf O O Hf Hf Hf Hf Hf O Hf O O Hf Hf O O O O O O O O Hf O O Hf O Hf O O O O O Hf O O Hf O O O O O Hf O O O O Hf O Hf O O O Hf O Hg O O Lu Hg O O O O Hg O Lu Lu O Lu Hg O O", "tags": "111000101010110100111100010011000101110011101011010100111101110001110000212121122211121111122121111122212111222222222221211111122122211121121222111111111111111111", "positions_angstrom": [[7.321, 0.831, 9.854], [1.213, 7.948, 9.605], [10.288, 8.407, 12.505], [3.056, 2.138, 5.308], [9.836, 2.84, 7.601], [6.588, 8.017, 8.558], [9.554, 6.993, 12.123], [6.633, 6.939, 7.354], [2.788, 8.217, 9.386], [5.746, 5.693, 6.866], [6.538, 4.202, 12.666], [9.728, 3.36, 6.047], [9.164, 9.769, 10.596], [8.705, 4.24, 16.656], [7.892, 8.933, 8.403], [3.564, 9.768, 12.7], [4.562, 0.267, 6.476], [6.863, 2.815, 7.541], [6.604, 6.939, 11.545], [0.608, 3.222, 11.81], [6.975, 2.776, 11.91], [6.57, 7.383, 10.004], [1.737, 2.535, 6.142], [1.404, 1.349, 7.218], [3.181, 6.99, 6.721], [0.613, 6.467, 9.888], [0.522, 5.616, 8.55], [4.098, 9.515, 7.342], [9.725, 9.925, 12.129], [2.08, 9.811, 16.338], [2.936, 9.624, 8.494], [5.341, 8.984, 8.231], [10.031, 4.957, 6.172], [2.685, 1.507, 11.347], [1.696, 6.51, 6.32], [1.086, 1.775, 11.233], [3.477, 8.03, 10.84], [3.566, 7.429, 13.76], [3.284, 7.019, 8.356], [5.412, 4.876, 8.227], [3.786, 0.838, 12.35], [0.594, 1.708, 9.689], [6.296, 5.362, 11.518], [1.871, 3.975, 6.911], [3.675, 1.591, 13.774], [6.883, 3.196, 5.946], [1.014, 4.764, 12.259], [7.648, 2.982, 16.827], [3.531, 8.483, 6.22], [2.136, 4.658, 13.346], [0.426, 2.668, 5.186], [3.987, 8.237, 12.408], [5.512, 3.273, 8.341], [0.095, 1.511, 8.174], [9.652, 6.701, 10.519], [7.975, 7.207, 12.377], [1.5, 5.594, 10.927], [10.264, 5.708, 12.834], [6.562, 4.777, 5.817], [5.246, 0.854, 11.598], [8.741, 10.437, 13.289], [8.437, 10.25, 9.235], [9.449, 0.382, 8.076], [4.343, 6.039, 6.141], [8.344, 2.953, 5.339], [6.338, 1.756, 10.811], [5.509, 2.742, 9.827], [5.576, 7.909, 12.322], [0.892, 5.282, 7.012], [4.426, 1.811, 6.099], [4.299, 2.592, 7.522], [5.72, 2.302, 5.251], [7.413, 1.653, 23.384], [0.538, 2.734, 19.656], [2.16, 0.509, 23.803], [0.438, 7.906, 19.721], [3.912, 1.66, 23.383], [5.64, 6.804, 19.718], [9.284, 0.137, 18.413], [2.157, 5.763, 23.811], [0.41, 2.913, 21.805], [9.16, 8.203, 23.752], [7.996, 1.726, 17.797], [9.191, 9.32, 20.144], [3.895, 2.817, 19.628], [5.665, 0.509, 23.806], [5.709, 4.037, 20.196], [8.881, 7.496, 15.421], [2.218, 1.545, 19.87], [7.374, 2.683, 19.732], [9.185, 1.59, 19.958], [0.408, 5.438, 21.996], [3.908, 6.913, 23.381], [2.166, 0.134, 18.33], [9.161, 9.571, 22.274], [5.523, 5.478, 18.093], [7.43, 7.923, 19.653], [5.804, 1.467, 19.69], [9.309, 5.391, 18.432], [7.524, 6.408, 18.041], [9.158, 5.761, 23.814], [0.41, 1.656, 23.384], [5.662, 9.574, 22.278], [2.522, 4.36, 16.072], [5.66, 5.765, 23.81], [2.168, 9.312, 20.13], [0.428, 9.278, 18.273], [2.184, 3.96, 20.269], [7.413, 0.188, 21.986], [5.66, 2.951, 23.758], [9.161, 2.948, 23.766], [2.159, 9.577, 22.275], [2.157, 8.204, 23.747], [0.409, 8.164, 21.794], [7.411, 6.91, 23.383], [0.409, 0.191, 21.988], [9.16, 4.32, 22.291], [7.42, 2.911, 21.805], [5.656, 8.205, 23.753], [7.196, 2.457, 15.404], [3.911, 8.165, 21.795], [7.713, 4.682, 13.629], [2.148, 5.617, 17.627], [2.13, 6.748, 19.591], [0.18, 6.757, 17.842], [5.507, 10.443, 18.345], [3.962, 6.827, 17.762], [7.415, 8.16, 21.796], [3.909, 5.437, 21.998], [3.849, 9.263, 18.21], [3.914, 0.191, 21.99], [5.66, 4.325, 22.288], [2.162, 2.95, 23.758], [5.583, 9.291, 20.113], [9.031, 4.128, 20.007], [3.828, 4.337, 18.312], [0.408, 6.912, 23.38], [5.57, 9.765, 16.285], [3.853, 7.859, 19.672], [9.159, 0.504, 23.804], [9.191, 6.808, 19.947], [7.412, 5.437, 21.997], [2.157, 4.324, 22.287], [3.912, 2.913, 21.801], [7.396, 8.935, 15.724], [2.042, 7.002, 16.094], [7.417, 9.489, 18.341], [0.279, 8.415, 16.252], [1.097, 2.946, 15.42], [6.617, 3.666, 17.907], [5.139, 4.132, 13.479], [0.487, 1.35, 18.085], [0.445, 0.516, 12.033], [5.392, 1.924, 14.715], [3.911, 1.31, 18.034], [3.642, 8.466, 16.061], [3.695, 5.317, 14.503], [0.562, 4.245, 18.243], [7.687, 5.737, 15.365], [9.83, 1.241, 14.646], [5.654, 5.718, 16.034], [9.376, 10.131, 16.407]]}, "structure_after_r2SCAN": {"cell_angstrom": [10.5, 10.5, 29.0], "elements": "O O O O O Si Si O Si Si Si Si O O O O O O Si O O O Si O Si Si O Si Si O O O O O O Si O O O O Si O O O O Si Si Si O O O Si Si Si O O O O O O O Si O O O Si O O Si Si O O Hf Hf O Hf Hf O Hf O O O O O Hf O O O O Hf O O Hf Hf Hf Hf Hf O Hf O O Hf Hf O O O O O O O O Hf O O Hf O Hf O O O O O Hf O O Hf O O O O O Hf O O O O Hf O Hf O O O Hf O Hg O O Lu Hg O O O O Hg O Lu Lu O Lu Hg O O", "tags": "111000101010110100111100010011000101110011101011010100111101110001110000212121122211121111122121111122212111222222222221211111122122211121121222111111111111111111", "positions_angstrom": [[7.282, 0.755, 9.85], [1.233, 7.956, 9.634], [10.374, 8.458, 12.442], [3.056, 2.138, 5.308], [9.836, 2.84, 7.601], [6.588, 8.017, 8.558], [9.662, 7.006, 12.157], [6.633, 6.939, 7.354], [2.798, 8.216, 9.359], [5.746, 5.693, 6.866], [6.727, 4.12, 12.601], [9.728, 3.36, 6.047], [9.265, 9.759, 10.489], [9.233, 4.076, 16.169], [7.892, 8.933, 8.403], [3.588, 9.761, 12.603], [4.562, 0.267, 6.476], [6.863, 2.815, 7.541], [6.694, 6.984, 11.551], [0.535, 3.26, 11.811], [7.181, 2.806, 11.695], [6.688, 7.291, 9.976], [1.737, 2.535, 6.142], [1.404, 1.349, 7.218], [3.181, 6.99, 6.721], [0.638, 6.468, 9.875], [0.522, 5.616, 8.55], [4.098, 9.515, 7.342], [9.681, 9.899, 12.034], [2.674, 9.525, 15.919], [2.936, 9.624, 8.494], [5.341, 8.984, 8.231], [10.031, 4.957, 6.172], [2.626, 1.538, 11.48], [1.696, 6.51, 6.32], [1.042, 1.823, 11.249], [3.588, 8.019, 10.748], [3.846, 7.338, 13.53], [3.284, 7.019, 8.356], [5.412, 4.876, 8.227], [3.783, 0.855, 12.403], [0.6, 1.682, 9.706], [6.244, 5.446, 11.712], [1.871, 3.975, 6.911], [3.724, 1.475, 13.916], [6.883, 3.196, 5.946], [1.102, 4.764, 12.204], [8.17, 2.835, 16.338], [3.531, 8.483, 6.22], [2.33, 4.548, 13.14], [0.426, 2.668, 5.186], [4.147, 8.285, 12.255], [5.512, 3.273, 8.341], [0.095, 1.511, 8.174], [9.696, 6.674, 10.564], [8.067, 7.167, 12.44], [1.555, 5.581, 10.868], [10.45, 5.77, 12.881], [6.562, 4.777, 5.817], [5.262, 0.988, 11.714], [8.554, 10.318, 13.09], [8.432, 10.246, 9.195], [9.449, 0.382, 8.076], [4.343, 6.039, 6.141], [8.344, 2.953, 5.339], [6.357, 1.757, 10.775], [5.469, 2.706, 9.817], [5.765, 8.157, 12.164], [0.892, 5.282, 7.012], [4.426, 1.811, 6.099], [4.299, 2.592, 7.522], [5.72, 2.302, 5.251], [7.97, 1.446, 22.905], [1.11, 2.544, 19.198], [2.717, 0.303, 23.324], [0.952, 7.72, 19.258], [4.469, 1.453, 22.905], [6.214, 6.625, 19.266], [9.812, -0.027, 17.958], [2.714, 5.556, 23.332], [0.966, 2.706, 21.326], [9.717, 7.996, 23.274], [8.578, 1.626, 17.357], [9.719, 9.126, 19.654], [4.462, 2.607, 19.16], [6.222, 0.302, 23.328], [6.291, 3.832, 19.701], [9.439, 7.472, 15.002], [2.742, 1.32, 19.378], [7.9, 2.543, 19.265], [9.847, 1.364, 19.447], [0.964, 5.232, 21.518], [4.465, 6.706, 22.902], [2.762, -0.136, 17.888], [9.718, 9.364, 21.796], [6.047, 5.35, 17.641], [7.98, 7.762, 19.187], [6.358, 1.288, 19.192], [9.836, 5.205, 17.98], [8.066, 6.216, 17.513], [9.715, 5.554, 23.335], [0.966, 1.449, 22.905], [6.218, 9.367, 21.8], [2.945, 3.987, 15.781], [6.217, 5.558, 23.332], [2.717, 9.105, 19.634], [0.935, 9.13, 17.797], [2.736, 3.764, 19.75], [7.969, -0.019, 21.507], [6.216, 2.745, 23.28], [9.718, 2.741, 23.288], [2.716, 9.37, 21.796], [2.714, 7.997, 23.268], [0.966, 7.958, 21.315], [7.968, 6.703, 22.904], [0.966, -0.016, 21.51], [9.716, 4.113, 21.813], [7.976, 2.704, 21.326], [6.213, 7.999, 23.274], [7.703, 2.152, 14.967], [4.468, 7.958, 21.316], [7.986, 4.546, 13.466], [2.672, 5.332, 17.323], [2.637, 6.553, 19.196], [0.717, 6.578, 17.403], [6.085, 10.267, 17.874], [4.444, 6.642, 17.428], [7.972, 7.953, 21.318], [4.466, 5.231, 21.519], [4.449, 9.079, 17.774], [4.47, -0.016, 21.512], [6.217, 4.119, 21.81], [2.719, 2.744, 23.28], [6.187, 9.104, 19.624], [9.539, 3.919, 19.524], [4.414, 4.153, 17.882], [0.965, 6.705, 22.902], [6.063, 9.693, 15.784], [4.394, 7.664, 19.248], [9.716, 0.298, 23.326], [9.708, 6.609, 19.481], [7.969, 5.23, 21.518], [2.714, 4.117, 21.809], [4.469, 2.706, 21.323], [7.884, 8.904, 15.086], [2.622, 6.637, 15.712], [8.007, 9.344, 17.808], [0.913, 8.135, 15.796], [2.02, 2.065, 15.55], [7.071, 3.506, 17.33], [5.403, 3.78, 13.457], [1.129, 1.251, 17.421], [0.3, 0.638, 12.135], [5.689, 1.686, 14.617], [4.448, 1.129, 17.529], [4.291, 8.133, 15.685], [3.916, 5.156, 14.237], [1.056, 4.059, 17.822], [8.151, 5.774, 15.085], [9.828, 1.158, 14.428], [6.051, 5.853, 15.616], [10.036, 10.11, 15.879]]}, "run_times": ["melt and quench of 2 cells with the learned potential PET-MAD, 64 runs (162 atoms): 2,402 to 5,779 s each on 4 vCPUs (AMD EPYC, Intel Xeon).", "r²SCAN relaxation, 122 runs (162 atoms): 155 to 1,559 s each on 16 vCPUs (AMD EPYC, Intel Xeon).", "HSE06 single point, 3 runs (162 atoms): 502 to 911 s each on 16 vCPUs (AMD EPYC, Intel Xeon)."]}